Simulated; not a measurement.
{"step": "TaCp(CO)* → Ta(CO)* + (Cp)*", "abbreviations": {"Cp": "cyclopentadienyl, C5H5"}, "face": "Al₃Ta(110)", "about": "Part of a network of reactions for the thermal atomic layer deposition of Al3Ta on itself. The slab was cut from the crystal at rev-vdW-DF2's lattice (a = 3.846, c = 8.550 Å), and is 8.1 Å thick, with its lowest 57% of atoms held and Al outermost. In rev-vdW-DF2 it had the lowest surface energy of 23 endings of 9 low-index faces that aren't polar, each in its smallest cell, at chemical potentials midway between those of the film's equilibria with its two neighbouring solids. In rev-vdW-DF2's tests of this slab with Cl, CO and an adatom, a finer k-mesh than the energies' moved an energy of adsorption by up to 0.01 eV (0.7%), a wider cell (where the site was the same) by 0.01 eV (0.6%), and more held layers by 0.04 eV (2.3%), where the percentages are of those energies' mean size.", "method": "Plane-wave PAW DFT in our DFT code. rev-vdW-DF2 made the structures and vibrations, from starts that learned potentials proposed, and r²SCAN+rVV10, optB88-vdW and RPBE are single points on those structures. optB88-vdW is close kin to rev-vdW-DF2, so their agreement shows little, and RPBE has no dispersion, so it binds large fragments too weakly. A star marks what is adsorbed. Each fragment is alone in its cell on a clean face, where a film that grows is crowded and rough. Energies are electronic, with no zero-point energy unless they say so. The slab is Al66Ta18, with its lowest 48 atoms held, in a cell of 1.40 nm² by 25 Å, with a dipole correction. Its k-mesh is 2×2 shifted for structures and 3×3 for energies, which are extrapolated from a Gaussian smearing of 0.2 eV. Each energy had a search for lower electronic states. rev-vdW-DF2's also tested for a magnet, and the other methods have spin only where it found one. Wavenumbers are with the slab held still, so by the reduced mass the stretch of a bond to one of its atoms is too low, by up to about half where that atom is much the lighter. Reactants and products are each at their lowest found, and apart, from runs that aren't among those timed here. Atoms count as bonded within 1.22 times the sum of their covalent radii plus 0.1 Å, and hollows of different stacking aren't told apart.", "search": "The learned potential PET-MAD began 32 scans, and refined the lowest, which it also tried at 24 other places. Another learned potential climbed from 32 copies of the lowest tops. DFT tried 2 of the lowest paths, and a lower one may exist. Moves between sites and conformers are taken to be faster than the step. One calculator jumped between all these structures, which is the likely cause of any warning on its trajectory's energy.", "known_errors": ["Against 15 barriers of small molecules on Ru, Rh, Ir and NiAl, derived from measurements (three are those of functionals that match molecular beams, one of them RPBE), the mean absolute error was 0.41 eV (46% of the mean size) in rev-vdW-DF2, 0.50 (55%) in r²SCAN+rVV10, 0.35 (39%) in optB88-vdW and 0.16 (18%) in RPBE. On average rev-vdW-DF2 put the 7 from the gas 0.56 eV (77%) too low, the 5 splittings on the surface 0.29 eV (31%) too low and the 3 recombinations 0.28 eV (22%) too high. In rev-vdW-DF2, 29 differences between them of over 0.2 eV (0.87 on average) were 58% off, and 86% had the right sign. So rev-vdW-DF2 missed our pass mark (0.2 eV and 25%, with differences under 50% off and 85% right in sign). RPBE met it. Trends between faces are barely tested. No measured case had a halogen, a precursor or a large ligand, or was on Mo or a silicide.", "In all 26 whole reactions that were checked against tabulated enthalpies (of metal halides, carbonyls and RuO₄), all four methods put the way from the gaseous precursor to the film too far uphill, by a mean 1.6 to 1.9 eV a molecule (47% to 57% of the mean size). Their spread doesn't show this error, and how it's shared among the steps is unknown.", "A random 162 steps were searched again on PET-MAD alone, about three times as hard and from another seed. In rev-vdW-DF2 its top was over 0.1 eV lower (about 14% of a typical barrier) in 24, and that much higher in 11. Only 10 of the lower ones were converged saddles that lead to the products, and those were at most 0.5 eV lower.", "As a test of the program alone, VASP made r²SCAN+rVV10 single points on the same structures for 1099 steps of smaller fragments without spin. Its barriers differed from our DFT code's by a mean 0.004 eV (0.6% of their mean size), and by at most 0.03."], "outcome": "On the lowest proposed path DFT couldn't converge this step's saddle, so the barrier is only an estimate, which may be too high or too low. The top is no stationary point: DFT relaxed it with its reacting coordinates held where PET-MAD's path was highest, and with springs on any other bond within the adsorbate that was about to part. ", "reaction_energy_eV": {"rev-vdW-DF2": 1.98, "r²SCAN+rVV10": 2.29, "optB88-vdW": 1.9, "RPBE": 1.84, "range": "0.45 eV, 22% of their mean size (0.39 eV without RPBE)", "signs": "agree"}, "in_rev-vdW-DF2": {"apart": {"TaCp(CO)*": "Ta to 5 Al and 1 Ta; C to 2 Al and 1 Ta; O to 1 Al", "Ta(CO)*": "Ta to 5 Al and 1 Ta; C to 1 Al; O to 1 Al", "(Cp)*": "C to 1 Al (×2)"}, "at_the_top": {"bonds_to_the_slab_Å": {"Ta1–Al(s)": [2.6, 2.74, 2.89, 3.0, 3.16], "Ta1–Ta(s)": [2.63], "C6–Al(s)": [2.24], "C8–Al(s)": [2.51], "C12–Al(s)": [2.26], "O13–Al(s)": [1.9]}, "own_bonds_Å": {"C2–C4": 1.4, "C4–C6": 1.44, "C6–C8": 1.45, "C2–C10": 1.42, "C8–C10": 1.41, "Ta1–C12": 1.96, "C12–O13": 1.28}, "bader_charge_e": -2.13, "bader_charges_e": {"Ta1": 0.14, "C2": -0.06, "C4": -0.07, "C6": -0.41, "C8": -0.19, "C10": -0.07, "C12": -0.27, "O13": -1.33}, "work_function_eV": {"clean": 4.01, "with_it": 4.41}, "d_band_centre_of_the_bonded_atoms_when_clean_eV": 0.47, "largest_move_of_a_slab_atom_Å": 0.33, "wavenumbers_cm-1": "77i 34 67 78 109 113 138 142 159 244 316 433 476 503 560 591 719 727 780 806 814 828 871 986 990 1048 1050 1109 1238 1306 1342 1342 1406 1440 3061 3096 3106 3117 3126"}}, "run_times": ["a search for a fragment's poses with the learned potential PET-MAD (97 atoms): 1,041 s on 16 vCPUs (AMD EPYC).", "a search for a step's saddles with the learned potential PET-MAD (97 atoms): 2,979 s on 16 vCPUs (Intel Xeon).", "rev-vdW-DF2 search for a saddle and its ends in our DFT code, with the learned potential PET-MAD choosing the steps, 2 runs (97 atoms): 712 to 3,716 s each on 16 vCPUs (AMD EPYC, Intel Xeon).", "rev-vdW-DF2 relaxation of a slab in our DFT code (84 atoms): 35 s on 16 vCPUs (AMD EPYC).", "rev-vdW-DF2 single point on a slab in our DFT code, with a search for lower electronic states, 3 runs (84 to 97 atoms): 18 to 418 s each on 16 vCPUs (AMD EPYC, Intel Xeon).", "r²SCAN+rVV10 single point on a slab in our DFT code, with a search for lower electronic states, 2 runs (84 to 97 atoms): 126 to 376 s each on 16 vCPUs (AMD EPYC, Intel Xeon).", "optB88-vdW single point on a slab in our DFT code, with a search for lower electronic states, 2 runs (84 to 97 atoms): 29 to 58 s each on 16 vCPUs (AMD EPYC).", "RPBE single point on a slab in our DFT code, with a search for lower electronic states, 2 runs (84 to 97 atoms): 28 to 46 s each on 16 vCPUs (AMD EPYC).", "searches for saddles and their ends with a learned potential, and not DFT (97 atoms): 26 s on one shared H100.", "rev-vdW-DF2 force constants of an adsorbate by finite differences in our DFT code, 3 runs (97 atoms): 461 to 691 s each on 16 vCPUs (AMD EPYC, Intel Xeon)."]}